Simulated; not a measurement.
{"series": "Re through openings in monolayer h-BN", "what_changes": "the opening", "about": "These values are gathered from the members' own records, and the series may have further members that aren't given here. A pair of members is compared in the methods that have both. The methods disagree on it if two put it in opposite orders, each by more than any stated margin, and it's otherwise too close to tell if one is within that margin. Signs are counted likewise. A percentage is null where the mean size is within the margin. Agreement between methods doesn't show that they're right.", "quantities": [{"quantity": "the barrier for one neutral atom to pass through, from where it lands on the upper face (0 where it falls into the opening; a low one can hide a deep trap, as it leaves out the energy to get away), in eV", "methods_and_checks": ["Plane-wave PAW DFT in our DFT code, on a neutral, free-standing sheet. r²SCAN+rVV10 (in TaS₂ and NbS₂, rev-vdW-DF2) relaxed the minima and paths, which the learned potential PET-MAD-S 1.6 proposed, and the other functionals are single points at its structures. The barriers are unchecked, as we found no measured one for a metal's passage through a known opening. Against related measurements, mostly on supported sheets or bulk crystals, r²SCAN+rVV10 missed two of our marks. Taking a top under the free atom's energy plus 0.3 eV as passable, it gave 4 of 5 reported outcomes (3 of them inferred with DFT's help), but not the only one that was blocked, Au at bilayer silica. For K on graphene it gave a binding 46% (0.46 eV) stronger, and a height just over 7% lower, than those on graphite, against marks of 25% and 7%. It met our marks on 6 bond lengths in graphene's holes (1.2% off on average; 4 are EXAFS fits of N-doped carbon powders) and on adatoms' sites and magnetism (5 of 6 right, but not Co's site). The search can miss a lower path or minimum. A second one, with other random starts and twice the effort, moved 5 of 58 random cases' barriers by over 0.1 eV: one down by 0.4 eV (53%), and four up by 8 to 14%. Another learned potential led DFT to a barrier over 0.1 eV lower in 2 of 27 (by 4 to 5%), and to such a deeper minimum in 1 of 28 (by 7% of its binding). Cells about twice as large moved 10 barriers by 0.05 eV on average (1.5% of their mean, but 45% of the smallest), and their binding energies by up to 7%, though the cases that depend most on the k-mesh weren't among them. In 4 cases VASP, on the same structures, differed by up to 0.02 eV in the barrier (at most 8%) and up to 0.13 eV in the binding energy (29% of that one)."], "members": [{"member": "a 21.8° tilt boundary of pentagons and heptagons, with B–B bonds", "note": "In r²SCAN+rVV10 the cell's moment is 3 μB at the upper landing and 1 at the top, so the barrier assumes that the spin changes freely on the way.", "r²SCAN+rVV10": 1.95, "HSE06+rVV10": 2.1, "rev-vdW-DF2": 1.68, "RPBE": 1.86}, {"member": "a 21.8° tilt boundary of pentagons and heptagons, with N–N bonds", "note": "A trap lies on the path, out of which the atom has to climb about 2.7 eV in r²SCAN+rVV10, more than the barrier from above. On the way from below the atom meets a trap, out of which it has to climb about 3.0 eV in r²SCAN+rVV10, more than the barrier from that side. In r²SCAN+rVV10 the cell's moment is 5 μB at the upper landing and 3 at the top, so the barrier assumes that the spin changes freely on the way. The program couldn't confirm that the top is a first-order saddle.", "r²SCAN+rVV10": 1.12, "HSE06+rVV10": 1.54, "rev-vdW-DF2": 0.84, "RPBE": 1.09}, {"member": "a Stone–Wales defect", "r²SCAN+rVV10": 2.97, "HSE06+rVV10": 3.11, "rev-vdW-DF2": 2.84, "RPBE": 2.83}, {"member": "no defect", "note": "In r²SCAN+rVV10 the cell's moment is 5 μB at the upper landing and 1 at the top, so the barrier assumes that the spin changes freely on the way.", "r²SCAN+rVV10": 4.76, "HSE06+rVV10": 5.34, "rev-vdW-DF2": 4.31, "RPBE": 4.58}, {"member": "a single B vacancy", "note": "In r²SCAN+rVV10 the opening holds the atom 8.8 eV more tightly than the perfect sheet does, so getting away costs more than passing.", "r²SCAN+rVV10": 1.12, "HSE06+rVV10": 1.15, "rev-vdW-DF2": 1.11, "RPBE": 1.31}, {"member": "a single B vacancy whose 3 rim atoms are replaced by O", "note": "A trap lies on the path, out of which the atom has to climb about 2.0 eV in r²SCAN+rVV10, more than the barrier from above. In r²SCAN+rVV10 the cell's moment is 5 μB at the upper landing and 3 at the top, so the barrier assumes that the spin changes freely on the way. The top is a crossing of two electronic states, and not a smooth saddle. Other functionals would put that crossing elsewhere, so their single points there are probably too low.", "r²SCAN+rVV10": 1.8, "HSE06+rVV10": 2.11, "rev-vdW-DF2": 1.49, "RPBE": 1.89}, {"member": "a single N vacancy", "note": "In r²SCAN+rVV10 the opening holds the atom 5.3 eV more tightly than the perfect sheet does, so getting away costs more than passing.", "r²SCAN+rVV10": 3.73, "HSE06+rVV10": 3.86, "rev-vdW-DF2": 3.69, "RPBE": 3.79}, {"member": "a divacancy", "note": "In r²SCAN+rVV10 the cell's moment is 1 μB at the upper landing and 3 at the top, so the barrier assumes that the spin changes freely on the way. In r²SCAN+rVV10 the opening holds the atom 8.5 eV more tightly than the perfect sheet does, so getting away costs more than passing.", "r²SCAN+rVV10": 0.9, "HSE06+rVV10": 0.75, "rev-vdW-DF2": 1.14, "RPBE": 1.04}, {"member": "a four-atom hole (one B and its three neighbours)", "note": "A negative barrier means that those single points put the top's structure under the landing's, so that they show no barrier at that structure. In r²SCAN+rVV10 the opening holds the atom 3.6 eV more tightly than the perfect sheet does, so getting away costs more than passing. The highest band stopped early, with forces of up to 0.09 eV/Å, though its top had settled.", "r²SCAN+rVV10": 0.16, "HSE06+rVV10": -0.03, "rev-vdW-DF2": 0.22, "RPBE": 0.22}, {"member": "a four-atom hole (one N and its three neighbours)", "note": "From above the atom relaxes as far as it does from below, so no barrier was found on the way in. What holds it back is the depth of its minimum. In r²SCAN+rVV10 the opening holds the atom 10.0 eV more tightly than the perfect sheet does, so getting away costs more than passing.", "r²SCAN+rVV10": 0.0}, {"member": "a four-atom hole (one N and its three neighbours) whose 6 rim atoms are replaced by O", "r²SCAN+rVV10": 1.39, "HSE06+rVV10": 1.58, "rev-vdW-DF2": 1.56, "RPBE": 2.01}, {"member": "a four-atom hole (one N and its three neighbours) whose 6 rim atoms each carry one H", "note": "A trap lies on the path, out of which the atom has to climb about 2.5 eV in r²SCAN+rVV10, more than the barrier from above. In r²SCAN+rVV10 the cell's moment is 5 μB at the upper landing and 3 at the top, so the barrier assumes that the spin changes freely on the way.", "r²SCAN+rVV10": 1.35, "HSE06+rVV10": 1.65, "rev-vdW-DF2": 1.19, "RPBE": 1.56}, {"member": "a six-atom hole (one ring)", "note": "From above the atom relaxes as far as it does from below, so no barrier was found on the way in. What holds it back is the depth of its minimum. In r²SCAN+rVV10 the opening holds the atom 6.3 eV more tightly than the perfect sheet does, so getting away costs more than passing.", "r²SCAN+rVV10": 0.0}, {"member": "a six-atom hole (one ring) whose 6 rim atoms each carry one H", "note": "A trap lies on the path, out of which the atom has to climb about 2.7 eV in r²SCAN+rVV10, more than the barrier from above. A negative barrier means that those single points put the top's structure under the landing's, so that they show no barrier at that structure. The highest band stopped early, with forces of up to 0.04 eV/Å, though its top had settled.", "r²SCAN+rVV10": 0.24, "HSE06+rVV10": 0.25, "rev-vdW-DF2": -0.06, "RPBE": 0.11}], "agreement": {"margin": 0.1, "all methods": {"on_each_member's_sign": {"agree": 10, "disagree": 0, "too_close_to_tell": 2}, "on_each_pair's_order": {"agree": 55, "disagree": 5, "too_close_to_tell": 6}}, "HSE06+rVV10 against r²SCAN+rVV10": {"on_each_member's_sign": {"agree": 11, "disagree": 0, "too_close_to_tell": 1}, "on_each_pair's_order": {"agree": 61, "disagree": 0, "too_close_to_tell": 5}, "mean_difference": 0.16, "mean_absolute_difference_as_percent_of_the_mean_size": 12.1, "mean_absolute_difference_in_changes_between_members_as_percent_of_their_mean_size": 16.8}, "rev-vdW-DF2 against r²SCAN+rVV10": {"on_each_member's_sign": {"agree": 11, "disagree": 0, "too_close_to_tell": 1}, "on_each_pair's_order": {"agree": 58, "disagree": 1, "too_close_to_tell": 7}, "mean_difference": -0.123, "mean_absolute_difference_as_percent_of_the_mean_size": 11.3, "mean_absolute_difference_in_changes_between_members_as_percent_of_their_mean_size": 16.1}, "RPBE against r²SCAN+rVV10": {"on_each_member's_sign": {"agree": 12, "disagree": 0}, "on_each_pair's_order": {"agree": 59, "disagree": 2, "too_close_to_tell": 5}, "mean_difference": 0.0667, "mean_absolute_difference_as_percent_of_the_mean_size": 9.0, "mean_absolute_difference_in_changes_between_members_as_percent_of_their_mean_size": 15.3}}}, {"quantity": "the atom's binding energy in the deepest minimum that was found at the opening with the sheet's atoms in their places, from the free atom (positive where it binds), in eV", "methods_and_checks": ["Plane-wave PAW DFT in our DFT code, on a neutral, free-standing sheet. r²SCAN+rVV10 (in TaS₂ and NbS₂, rev-vdW-DF2) relaxed the minima and paths, which the learned potential PET-MAD-S 1.6 proposed, and the other functionals are single points at its structures. The barriers are unchecked, as we found no measured one for a metal's passage through a known opening. Against related measurements, mostly on supported sheets or bulk crystals, r²SCAN+rVV10 missed two of our marks. Taking a top under the free atom's energy plus 0.3 eV as passable, it gave 4 of 5 reported outcomes (3 of them inferred with DFT's help), but not the only one that was blocked, Au at bilayer silica. For K on graphene it gave a binding 46% (0.46 eV) stronger, and a height just over 7% lower, than those on graphite, against marks of 25% and 7%. It met our marks on 6 bond lengths in graphene's holes (1.2% off on average; 4 are EXAFS fits of N-doped carbon powders) and on adatoms' sites and magnetism (5 of 6 right, but not Co's site). The search can miss a lower path or minimum. A second one, with other random starts and twice the effort, moved 5 of 58 random cases' barriers by over 0.1 eV: one down by 0.4 eV (53%), and four up by 8 to 14%. Another learned potential led DFT to a barrier over 0.1 eV lower in 2 of 27 (by 4 to 5%), and to such a deeper minimum in 1 of 28 (by 7% of its binding). Cells about twice as large moved 10 barriers by 0.05 eV on average (1.5% of their mean, but 45% of the smallest), and their binding energies by up to 7%, though the cases that depend most on the k-mesh weren't among them. In 4 cases VASP, on the same structures, differed by up to 0.02 eV in the barrier (at most 8%) and up to 0.13 eV in the binding energy (29% of that one)."], "members": [{"member": "a 21.8° tilt boundary of pentagons and heptagons, with B–B bonds", "r²SCAN+rVV10": 1.33, "HSE06+rVV10": 0.95, "rev-vdW-DF2": 1.4, "RPBE": 0.94}, {"member": "a 21.8° tilt boundary of pentagons and heptagons, with N–N bonds", "note": "In its deepest minimum the guest has opened a bond of the sheet, and pushed one N 1.5 Å from its site. That minimum still counts, as each atom keeps at least half of its bonds. The program couldn't confirm that the top is a first-order saddle.", "r²SCAN+rVV10": 2.15, "HSE06+rVV10": 1.47, "rev-vdW-DF2": 2.41, "RPBE": 1.91}, {"member": "a Stone–Wales defect", "note": "In r²SCAN+rVV10 a minimum away from the opening lies 4.38 eV deeper. In its deepest minimum the guest has opened a bond of the sheet, and pushed one N 1.9 Å from its site. That minimum still counts, as each atom keeps at least half of its bonds.", "r²SCAN+rVV10": 2.77, "HSE06+rVV10": 2.35, "rev-vdW-DF2": 2.88, "RPBE": 2.03}, {"member": "no defect", "r²SCAN+rVV10": 0.22, "HSE06+rVV10": 0.21, "rev-vdW-DF2": 0.19, "RPBE": -0.17}, {"member": "a single B vacancy", "r²SCAN+rVV10": 9.07, "HSE06+rVV10": 9.1, "rev-vdW-DF2": 9.2, "RPBE": 8.3}, {"member": "a single B vacancy whose 3 rim atoms are replaced by O", "note": "In its deepest minimum the guest has opened a bond of the sheet, and pushed one O 2.5 Å from its site. That minimum still counts, as each atom keeps at least half of its bonds. The top is a crossing of two electronic states, and not a smooth saddle. Other functionals would put that crossing elsewhere, so their single points there are probably too low.", "r²SCAN+rVV10": 0.55, "HSE06+rVV10": 0.11, "rev-vdW-DF2": 0.58, "RPBE": -0.07}, {"member": "a single N vacancy", "r²SCAN+rVV10": 5.55, "HSE06+rVV10": 5.33, "rev-vdW-DF2": 5.57, "RPBE": 4.75}, {"member": "a divacancy", "r²SCAN+rVV10": 8.73, "HSE06+rVV10": 8.63, "rev-vdW-DF2": 8.71, "RPBE": 7.68}, {"member": "a four-atom hole (one B and its three neighbours)", "note": "The highest band stopped early, with forces of up to 0.09 eV/Å, though its top had settled.", "r²SCAN+rVV10": 3.8, "HSE06+rVV10": 3.65, "rev-vdW-DF2": 3.52, "RPBE": 2.67}, {"member": "a four-atom hole (one N and its three neighbours)", "r²SCAN+rVV10": 10.21, "HSE06+rVV10": 9.67, "rev-vdW-DF2": 9.38, "RPBE": 8.26}, {"member": "a four-atom hole (one N and its three neighbours) whose 6 rim atoms are replaced by O", "r²SCAN+rVV10": 0.32, "HSE06+rVV10": 0.29, "rev-vdW-DF2": 0.23, "RPBE": -0.16}, {"member": "a four-atom hole (one N and its three neighbours) whose 6 rim atoms each carry one H", "note": "In r²SCAN+rVV10 a minimum with an atom of the sheet out of its place lies 1.13 eV deeper.", "r²SCAN+rVV10": 0.31, "HSE06+rVV10": 0.28, "rev-vdW-DF2": 0.26, "RPBE": -0.16}, {"member": "a six-atom hole (one ring)", "r²SCAN+rVV10": 6.49, "HSE06+rVV10": 6.17, "rev-vdW-DF2": 6.35, "RPBE": 5.83}, {"member": "a six-atom hole (one ring) whose 6 rim atoms each carry one H", "note": "In r²SCAN+rVV10 a minimum with an atom of the sheet out of its place lies 2.51 eV deeper. The highest band stopped early, with forces of up to 0.04 eV/Å, though its top had settled.", "r²SCAN+rVV10": 0.45, "HSE06+rVV10": 0.14, "rev-vdW-DF2": 0.09, "RPBE": -0.35}], "agreement": {"margin": 0.1, "all methods": {"on_each_member's_sign": {"agree": 9, "disagree": 4, "too_close_to_tell": 1}, "on_each_pair's_order": {"agree": 80, "disagree": 5, "too_close_to_tell": 6}}, "HSE06+rVV10 against r²SCAN+rVV10": {"on_each_member's_sign": {"agree": 14, "disagree": 0}, "on_each_pair's_order": {"agree": 81, "disagree": 4, "too_close_to_tell": 6}, "mean_difference": -0.257, "mean_absolute_difference_as_percent_of_the_mean_size": 7.0, "mean_absolute_difference_in_changes_between_members_as_percent_of_their_mean_size": 6.2}, "rev-vdW-DF2 against r²SCAN+rVV10": {"on_each_member's_sign": {"agree": 13, "disagree": 0, "too_close_to_tell": 1}, "on_each_pair's_order": {"agree": 84, "disagree": 2, "too_close_to_tell": 5}, "mean_difference": -0.0843, "mean_absolute_difference_as_percent_of_the_mean_size": 4.7, "mean_absolute_difference_in_changes_between_members_as_percent_of_their_mean_size": 6.7}, "RPBE against r²SCAN+rVV10": {"on_each_member's_sign": {"agree": 9, "disagree": 4, "too_close_to_tell": 1}, "on_each_pair's_order": {"agree": 80, "disagree": 3, "too_close_to_tell": 8}, "mean_difference": -0.749, "mean_absolute_difference_as_percent_of_the_mean_size": 20.2, "mean_absolute_difference_in_changes_between_members_as_percent_of_their_mean_size": 10.8}}}]}